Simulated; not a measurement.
{"series": "Binding of NH₂OH, to give M(II) with 1 × hydroxylamine, at a net charge of +2", "what_changes": "the element M", "about": "These values are gathered from the members' own records, and the series may have further members that aren't given here. A pair of members is compared in the methods that have both. The methods disagree on it if two put it in opposite orders, each by more than any stated margin, and it's otherwise too close to tell if one is within that margin. Signs are counted likewise. A percentage is null where the mean size is within the margin. Agreement between methods doesn't show that they're right.", "quantities": [{"quantity": "log₁₀ K of binding, with 12 outer waters", "methods_and_checks": ["Single points in def2-TZVPD and SMD water, with any CCSD(T) in a local approximation (DLPNO) and near its basis limit, on B3LYP-D4's structures and vibrations of the lowest forms that a learned potential proposed, at 25 °C. Any CCSD(T) has ωB97M-V's outer waters. All methods share their arrangements, which scatter by about 6 kJ/mol a solute, so small differences between members may be chance. Against 553 binding constants that were measured, or follow from measured constants, ωB97M-V's values with 12 outer waters were 2.5 powers of ten off on average (50% of their mean size), with a mean error of +1.8. The other methods' average misses were: PBE0-D3(BJ) 3.3, r²SCAN-D4 2.9, CCSD(T) 2.5 (on 131). Between like-charged cases that differ only in the ion or the ligand, the 2741 changes were off by 67% of their measured mean size, and 92% of the 1754 of a power of ten or more had the right sign. Within one oxidation state, the 2708 changes were off by 67% of their measured mean size, and 92% of the 1736 of a power of ten or more had the right sign. The check of ωB97M-V, whose marks were 2 powers of ten, 50% and 85%, was missed."], "members": [{"member": "Mg", "note": "[Mg(H₂O)₆]²⁺ + NH₂OH ⇌ [Mg(NH₂OH)(H₂O)₅]²⁺ + H₂O.", "ωB97M-V": 0.1, "PBE0-D3(BJ)": 0.6, "r²SCAN-D4": 0.0}, {"member": "Ca", "note": "[Ca(H₂O)₈]²⁺ + NH₂OH ⇌ [Ca(NH₂OH)(H₂O)₇]²⁺ + H₂O.", "ωB97M-V": 1.4, "PBE0-D3(BJ)": 2.5, "r²SCAN-D4": 2.8}, {"member": "Mn", "note": "[Mn(H₂O)₆]²⁺ + NH₂OH ⇌ [Mn(NH₂OH)(H₂O)₅]²⁺ + H₂O.", "ωB97M-V": 1.8, "PBE0-D3(BJ)": 3.2, "r²SCAN-D4": 2.9}, {"member": "Fe", "note": "[Fe(H₂O)₆]²⁺ + NH₂OH ⇌ [Fe(NH₂OH)(H₂O)₅]²⁺ + H₂O.", "ωB97M-V": 4.9, "PBE0-D3(BJ)": 5.6, "r²SCAN-D4": 5.8}, {"member": "Co", "note": "[Co(H₂O)₆]²⁺ + NH₂OH ⇌ [Co(NH₂OH)(H₂O)₅]²⁺ + H₂O.", "ωB97M-V": 3.8, "PBE0-D3(BJ)": 5.0, "r²SCAN-D4": 5.1}, {"member": "Ni", "note": "[Ni(H₂O)₆]²⁺ + NH₂OH ⇌ [Ni(NH₂OH)(H₂O)₅]²⁺ + H₂O.", "ωB97M-V": 3.4, "PBE0-D3(BJ)": 3.9, "r²SCAN-D4": 3.8}, {"member": "Cu", "note": "[Cu(H₂O)₆]²⁺ + NH₂OH ⇌ [Cu(NH₂OH)(H₂O)₅]²⁺ + H₂O.", "ωB97M-V": 4.3, "PBE0-D3(BJ)": 6.2, "r²SCAN-D4": 5.8}, {"member": "Zn", "note": "[Zn(H₂O)₆]²⁺ + NH₂OH ⇌ [Zn(NH₂OH)(H₂O)₅]²⁺ + H₂O. Its record lists a doubt.", "ωB97M-V": 1.6, "PBE0-D3(BJ)": 2.0, "r²SCAN-D4": 1.6, "CCSD(T)": 1.5}, {"member": "Sr", "note": "[Sr(H₂O)₉]²⁺ + NH₂OH ⇌ [Sr(NH₂OH)(H₂O)₇]²⁺ + 2 H₂O.", "ωB97M-V": 1.3, "PBE0-D3(BJ)": 3.3, "r²SCAN-D4": 1.8}, {"member": "Ru", "note": "[Ru(H₂O)₆]²⁺ + NH₂OH ⇌ [Ru(NH₂OH)(H₂O)₅]²⁺ + H₂O. Its record lists a doubt.", "ωB97M-V": 9.4, "PBE0-D3(BJ)": 10.9, "r²SCAN-D4": 12.0, "CCSD(T)": 10.2}, {"member": "Pd", "note": "[Pd(H₂O)₄]²⁺ + NH₂OH ⇌ [Pd(NH₂OH)(H₂O)₃]²⁺ + H₂O. Its record lists a doubt.", "ωB97M-V": 9.9, "PBE0-D3(BJ)": 11.3, "r²SCAN-D4": 11.8, "CCSD(T)": 10.5}, {"member": "Cd", "note": "[Cd(H₂O)₇]²⁺ + NH₂OH ⇌ [Cd(NH₂OH)(H₂O)₅]²⁺ + 2 H₂O.", "ωB97M-V": 2.3, "PBE0-D3(BJ)": 4.9, "r²SCAN-D4": 3.1, "CCSD(T)": 3.1}, {"member": "Sn", "note": "[Sn(H₂O)₅]²⁺ + NH₂OH ⇌ [Sn(NH₂OH)(H₂O)₄]²⁺ + H₂O.", "ωB97M-V": 2.6, "PBE0-D3(BJ)": 2.5, "r²SCAN-D4": 2.8, "CCSD(T)": 3.2}, {"member": "Pt", "note": "[Pt(H₂O)₄]²⁺ + NH₂OH ⇌ [Pt(NH₂OH)(H₂O)₃]²⁺ + H₂O.", "ωB97M-V": 11.6, "PBE0-D3(BJ)": 13.4, "r²SCAN-D4": 13.1, "CCSD(T)": 12.7}, {"member": "Hg", "note": "[Hg(H₂O)₆]²⁺ + NH₂OH ⇌ [Hg(NH₂OH)(H₂O)₅]²⁺ + H₂O.", "ωB97M-V": 5.7, "PBE0-D3(BJ)": 7.6, "r²SCAN-D4": 6.6, "CCSD(T)": 6.8}, {"member": "Pb", "note": "[Pb(H₂O)₆]²⁺ + NH₂OH ⇌ [Pb(NH₂OH)(H₂O)₅]²⁺ + H₂O.", "ωB97M-V": 3.2, "PBE0-D3(BJ)": 3.1, "r²SCAN-D4": 3.8}], "agreement": {"margin": 0.5, "all methods": {"on_each_member's_sign": {"agree": 15, "disagree": 0, "too_close_to_tell": 1}, "on_each_pair's_order": {"agree": 97, "disagree": 6, "too_close_to_tell": 17}}, "PBE0-D3(BJ) against ωB97M-V": {"on_each_member's_sign": {"agree": 15, "disagree": 0, "too_close_to_tell": 1}, "on_each_pair's_order": {"agree": 98, "disagree": 5, "too_close_to_tell": 17}, "mean_difference": 1.17, "mean_absolute_difference_as_percent_of_the_mean_size": 28.4, "mean_absolute_difference_in_changes_between_members_as_percent_of_their_mean_size": 25.0}, "r²SCAN-D4 against ωB97M-V": {"on_each_member's_sign": {"agree": 15, "disagree": 0, "too_close_to_tell": 1}, "on_each_pair's_order": {"agree": 104, "disagree": 0, "too_close_to_tell": 16}, "mean_difference": 0.969, "mean_absolute_difference_as_percent_of_the_mean_size": 23.3, "mean_absolute_difference_in_changes_between_members_as_percent_of_their_mean_size": 22.5}, "CCSD(T) against ωB97M-V": {"on_each_member's_sign": {"agree": 7, "disagree": 0}, "on_each_pair's_order": {"agree": 19, "disagree": 0, "too_close_to_tell": 2}, "mean_difference": 0.7, "mean_absolute_difference_as_percent_of_the_mean_size": 11.8, "mean_absolute_difference_in_changes_between_members_as_percent_of_their_mean_size": 9.2}}}, {"quantity": "log₁₀ K of binding, with no outer waters", "methods_and_checks": ["Single points in def2-TZVPD and SMD water, with any CCSD(T) in a local approximation (DLPNO) and near its basis limit, on B3LYP-D4's structures and vibrations of the lowest forms that a learned potential proposed, at 25 °C. Each species' form was chosen by ωB97M-V, allowing for outer waters, and so needn't be its lowest without them, or in another method. Against 553 binding constants that were measured, or follow from measured constants, ωB97M-V's values with no outer waters were 9.3 powers of ten off on average (185% of their mean size), with a mean error of +9.3. The other methods' average misses were: PBE0-D3(BJ) 10.0, r²SCAN-D4 10.1, LC-ωPBE-D3(BJ) 10.4, CCSD(T) 9.1 (on 188). Between like-charged cases that differ only in the ion or the ligand, the 2741 changes were off by 121% of their measured mean size, and 93% of the 1754 of a power of ten or more had the right sign. Within one oxidation state, the 2708 changes were off by 120% of their measured mean size, and 93% of the 1736 of a power of ten or more had the right sign. The check of ωB97M-V, whose marks were 2 powers of ten, 50% and 85%, was missed."], "members": [{"member": "Mg", "note": "[Mg(H₂O)₆]²⁺ + NH₂OH ⇌ [Mg(NH₂OH)(H₂O)₅]²⁺ + H₂O.", "ωB97M-V": -1.3, "PBE0-D3(BJ)": -0.5, "r²SCAN-D4": -0.7, "LC-ωPBE-D3(BJ)": -0.7}, {"member": "Ca", "note": "[Ca(H₂O)₉]²⁺ + NH₂OH ⇌ [Ca(NH₂OH)(H₂O)₇]²⁺ + 2 H₂O.", "ωB97M-V": 0.5, "PBE0-D3(BJ)": 2.2, "r²SCAN-D4": 1.5, "LC-ωPBE-D3(BJ)": 2.1}, {"member": "Mn", "note": "[Mn(H₂O)₆]²⁺ + NH₂OH ⇌ [Mn(NH₂OH)(H₂O)₅]²⁺ + H₂O.", "ωB97M-V": 0.2, "PBE0-D3(BJ)": 1.1, "r²SCAN-D4": 1.3, "LC-ωPBE-D3(BJ)": 0.9}, {"member": "Fe", "note": "[Fe(H₂O)₆]²⁺ + NH₂OH ⇌ [Fe(NH₂OH)(H₂O)₅]²⁺ + H₂O.", "ωB97M-V": 1.1, "PBE0-D3(BJ)": 2.0, "r²SCAN-D4": 2.5, "LC-ωPBE-D3(BJ)": 1.9}, {"member": "Co", "note": "[Co(H₂O)₆]²⁺ + NH₂OH ⇌ [Co(NH₂OH)(H₂O)₅]²⁺ + H₂O.", "ωB97M-V": 0.9, "PBE0-D3(BJ)": 1.7, "r²SCAN-D4": 2.6, "LC-ωPBE-D3(BJ)": 1.7}, {"member": "Ni", "note": "[Ni(H₂O)₆]²⁺ + NH₂OH ⇌ [Ni(NH₂OH)(H₂O)₅]²⁺ + H₂O.", "ωB97M-V": 3.2, "PBE0-D3(BJ)": 3.8, "r²SCAN-D4": 3.9, "LC-ωPBE-D3(BJ)": 4.1}, {"member": "Cu", "note": "[Cu(H₂O)₆]²⁺ + NH₂OH ⇌ [Cu(NH₂OH)(H₂O)₅]²⁺ + H₂O.", "ωB97M-V": 4.9, "PBE0-D3(BJ)": 6.2, "r²SCAN-D4": 6.8, "LC-ωPBE-D3(BJ)": 6.5}, {"member": "Zn", "note": "[Zn(H₂O)₆]²⁺ + NH₂OH ⇌ [Zn(NH₂OH)(H₂O)₅]²⁺ + H₂O. Its record lists a doubt.", "ωB97M-V": 1.2, "PBE0-D3(BJ)": 1.8, "r²SCAN-D4": 1.4, "LC-ωPBE-D3(BJ)": 1.9, "CCSD(T)": 1.2}, {"member": "Sr", "note": "[Sr(H₂O)₉]²⁺ + NH₂OH ⇌ [Sr(NH₂OH)(H₂O)₇]²⁺ + 2 H₂O.", "ωB97M-V": -0.5, "PBE0-D3(BJ)": 0.7, "r²SCAN-D4": -0.6, "LC-ωPBE-D3(BJ)": 0.8}, {"member": "Ru", "note": "[Ru(H₂O)₆]²⁺ + NH₂OH ⇌ [Ru(NH₂OH)(H₂O)₅]²⁺ + H₂O. Its record lists a doubt.", "ωB97M-V": 9.1, "PBE0-D3(BJ)": 11.1, "r²SCAN-D4": 11.9, "LC-ωPBE-D3(BJ)": 10.0, "CCSD(T)": 10.0}, {"member": "Pd", "note": "[Pd(H₂O)₄]²⁺ + NH₂OH ⇌ [Pd(NH₂OH)(H₂O)₃]²⁺ + H₂O. Its record lists a doubt.", "ωB97M-V": 11.5, "PBE0-D3(BJ)": 13.5, "r²SCAN-D4": 14.2, "LC-ωPBE-D3(BJ)": 12.4, "CCSD(T)": 12.2}, {"member": "Cd", "note": "[Cd(H₂O)₇]²⁺ + NH₂OH ⇌ [Cd(NH₂OH)(H₂O)₅]²⁺ + 2 H₂O.", "ωB97M-V": 2.2, "PBE0-D3(BJ)": 3.8, "r²SCAN-D4": 1.8, "LC-ωPBE-D3(BJ)": 3.9, "CCSD(T)": 2.9}, {"member": "Sn", "note": "[Sn(H₂O)₅]²⁺ + NH₂OH ⇌ [Sn(NH₂OH)(H₂O)₄]²⁺ + H₂O.", "ωB97M-V": 4.4, "PBE0-D3(BJ)": 5.2, "r²SCAN-D4": 5.4, "LC-ωPBE-D3(BJ)": 5.4, "CCSD(T)": 5.0}, {"member": "Pt", "note": "[Pt(H₂O)₄]²⁺ + NH₂OH ⇌ [Pt(NH₂OH)(H₂O)₃]²⁺ + H₂O.", "ωB97M-V": 13.2, "PBE0-D3(BJ)": 15.1, "r²SCAN-D4": 15.5, "LC-ωPBE-D3(BJ)": 14.0, "CCSD(T)": 14.3}, {"member": "Hg", "note": "[Hg(H₂O)₆]²⁺ + NH₂OH ⇌ [Hg(NH₂OH)(H₂O)₅]²⁺ + H₂O.", "ωB97M-V": 5.5, "PBE0-D3(BJ)": 7.2, "r²SCAN-D4": 6.6, "LC-ωPBE-D3(BJ)": 6.6, "CCSD(T)": 6.6}, {"member": "Pb", "note": "[Pb(H₂O)₆]²⁺ + NH₂OH ⇌ [Pb(NH₂OH)(H₂O)₅]²⁺ + H₂O.", "ωB97M-V": 0.5, "PBE0-D3(BJ)": 1.4, "r²SCAN-D4": 1.6, "LC-ωPBE-D3(BJ)": 1.0, "CCSD(T)": 0.7}], "agreement": {"margin": 0.5, "all methods": {"on_each_member's_sign": {"agree": 11, "disagree": 1, "too_close_to_tell": 4}, "on_each_pair's_order": {"agree": 96, "disagree": 2, "too_close_to_tell": 22}}, "PBE0-D3(BJ) against ωB97M-V": {"on_each_member's_sign": {"agree": 11, "disagree": 0, "too_close_to_tell": 5}, "on_each_pair's_order": {"agree": 106, "disagree": 0, "too_close_to_tell": 14}, "mean_difference": 1.23, "mean_absolute_difference_as_percent_of_the_mean_size": 32.7, "mean_absolute_difference_in_changes_between_members_as_percent_of_their_mean_size": 12.4}, "r²SCAN-D4 against ωB97M-V": {"on_each_member's_sign": {"agree": 12, "disagree": 0, "too_close_to_tell": 4}, "on_each_pair's_order": {"agree": 100, "disagree": 2, "too_close_to_tell": 18}, "mean_difference": 1.19, "mean_absolute_difference_as_percent_of_the_mean_size": 33.4, "mean_absolute_difference_in_changes_between_members_as_percent_of_their_mean_size": 22.5}, "LC-ωPBE-D3(BJ) against ωB97M-V": {"on_each_member's_sign": {"agree": 12, "disagree": 0, "too_close_to_tell": 4}, "on_each_pair's_order": {"agree": 105, "disagree": 0, "too_close_to_tell": 15}, "mean_difference": 0.994, "mean_absolute_difference_as_percent_of_the_mean_size": 26.4, "mean_absolute_difference_in_changes_between_members_as_percent_of_their_mean_size": 8.7}, "CCSD(T) against ωB97M-V": {"on_each_member's_sign": {"agree": 7, "disagree": 0, "too_close_to_tell": 1}, "on_each_pair's_order": {"agree": 27, "disagree": 0, "too_close_to_tell": 1}, "mean_difference": 0.662, "mean_absolute_difference_as_percent_of_the_mean_size": 11.1, "mean_absolute_difference_in_changes_between_members_as_percent_of_their_mean_size": 8.1}}}, {"quantity": "the product's shortest bond from the centre to that ligand, in Å", "methods_and_checks": ["B3LYP-D4 in C-PCM water, with no outer waters. Each species' form was chosen by ωB97M-V, allowing for outer waters, and so needn't be its lowest without them, or in another method."], "members": [{"member": "Mg", "note": "In [Mg(NH₂OH)(H₂O)₅]²⁺.", "B3LYP-D4": 2.021}, {"member": "Ca", "note": "In [Ca(NH₂OH)(H₂O)₇]²⁺.", "B3LYP-D4": 2.425}, {"member": "Mn", "note": "In [Mn(NH₂OH)(H₂O)₅]²⁺.", "B3LYP-D4": 2.097}, {"member": "Fe", "note": "In [Fe(NH₂OH)(H₂O)₅]²⁺.", "B3LYP-D4": 2.026}, {"member": "Co", "note": "In [Co(NH₂OH)(H₂O)₅]²⁺.", "B3LYP-D4": 2.001}, {"member": "Ni", "note": "In [Ni(NH₂OH)(H₂O)₅]²⁺.", "B3LYP-D4": 2.086}, {"member": "Cu", "note": "In [Cu(NH₂OH)(H₂O)₅]²⁺.", "B3LYP-D4": 2.009}, {"member": "Zn", "note": "In [Zn(NH₂OH)(H₂O)₅]²⁺.", "B3LYP-D4": 2.136}, {"member": "Sr", "note": "In [Sr(NH₂OH)(H₂O)₇]²⁺.", "B3LYP-D4": 2.768}, {"member": "Ru", "note": "In [Ru(NH₂OH)(H₂O)₅]²⁺.", "B3LYP-D4": 2.054}, {"member": "Pd", "note": "In [Pd(NH₂OH)(H₂O)₃]²⁺.", "B3LYP-D4": 2.006}, {"member": "Cd", "note": "In [Cd(NH₂OH)(H₂O)₅]²⁺.", "B3LYP-D4": 2.337}, {"member": "Sn", "note": "In [Sn(NH₂OH)(H₂O)₄]²⁺.", "B3LYP-D4": 2.171}, {"member": "Pt", "note": "In [Pt(NH₂OH)(H₂O)₃]²⁺.", "B3LYP-D4": 2.014}, {"member": "Hg", "note": "In [Hg(NH₂OH)(H₂O)₅]²⁺.", "B3LYP-D4": 2.235}, {"member": "Pb", "note": "In [Pb(NH₂OH)(H₂O)₅]²⁺.", "B3LYP-D4": 2.342}]}]}